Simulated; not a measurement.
{"formula": "Ca6In5Ge", "space_group": "Cmmm", "property": "optical response and colour of a metal", "method": {"name": "r²SCAN", "program": "dft", "known_error": "In our tests on 21 metals, its reflectance near 633 nm missed the measured one by 4 percentage points in the median, but by 19 to 28 in copper, TiN and AuAl₂, and in an earlier test by 38 in VN."}, "notes": ["The spectrum is that of independent particles, without local fields or spin–orbit coupling. The free electrons' damping isn't calculated, but taken as 0.1 eV. The transitions between bands are smeared by 0.1 eV, and their lifetimes, which would smooth peaks and dips, are left out.", "A reflectance is a flat surface's at normal incidence, and the colour is that of its mirror reflection in daylight. They and ε are means over polarisations. The film is free-standing and has that mean ε, and the sunlight is AM1.5G. The sphere is far smaller than the wavelength, and a value for a range is a mean over photon energy. The dip is the lowest clear local minimum from 390 to 750 nm, and its place is only rough.", "The lowest plasmon is taken as the first energy at which ε₁ rises through zero with an ε₂ under 2, or under 5 if that zero is sharp. The strongest peak of energy loss can lie far higher. Over 8 eV ε₁ often grazes zero, so the plasmon can be many eV wide, and another zero could have counted. Its energy hasn't been tested against measurement."], "structure": {"cell": {"a": 5.413, "b": 16.436, "c": 7.388}, "sites": [["Ca", "4k", 0, 0, 0.2642], ["Ca", "8n", 0, 0.3426, 0.2554], ["In", "2b", 0.5, 0, 0], ["In", "4i", 0, 0.1728, 0], ["In", "4j", 0, 0.1807, 0.5], ["Ge", "2c", 0.5, 0, 0.5]], "relaxed_in": "r²SCAN", "starting_structure": "a calculated one from the Alexandria database"}, "values": {"unscreened_plasma_energy_of_free_electrons_eV": 4.44, "least_unscreened_plasma_energy_over_polarisations_eV": 4.22, "polarisation_of_plasmon_and_onset": "along c", "lowest_plasmon_eV": 11.62, "interband_onset_eV": null, "reflectance_percent": {"450 nm": 54, "550 nm": 59, "633 nm": 67, "650 nm": 68}, "permittivity_at_633_nm": {"ε1": -10, "ε2": 12}, "dip_in_reflectance": {"wavelength_nm": 480, "reflectance_percent": 51}, "interband_ε2": {"0.5 eV": 62, "0.75 eV": 47, "1 eV": 29, "1.25 eV": 28, "1.5 eV": 20, "2 eV": 11, "3 eV": 9.2, "5 eV": 4.8}, "plasmonic_quality_−ε1/ε2_at_633_nm": 0.87, "colour_CIELAB": {"L*": 82, "a*": 5, "b*": 6, "C*": 8}, "sunlight_absorbed_by_an_opaque_piece_percent": 33, "daylight_through_a_10_nm_film_percent": 38, "width_of_hyperbolic_range_eV": 0.0, "absorption_of_a_small_sphere_in_water_um2_per_um3": {"400 to 700 nm": 24, "700 to 1350 nm": 4.9}, "mean_interband_ε2_from_800_to_2500_nm": 36}, "ground_state": {"method": "r²SCAN", "program": "dft", "energy_above_hull_meV_per_atom": 49, "magnetic_order": "none"}, "notes_on_the_results": {"notes": ["The free electrons' plasma energy is 4.44 eV (4.2 along a, 4.2 along b and 4.9 along c). The plasmon is given for light polarised along c, where the crystal conducts best. With the transitions between bands, the lowest plasmon lies at 11.62 eV, where that polarisation's ε₁ rises through zero and ε₂, with the free electrons' part, is 0.24.", "For light polarised along c, the ε₂ of the transitions between bands is already over 1 at 0.3 eV, the lowest energy that is looked at, so no onset is given. A clear window, in which it stays under 1 just above the plasmon, is looked for only where the plasmon lies under 5 eV.", "At 633 nm, depending on the polarisation, it reflects 65% along a, 66% along b and 71% along c, a contrast of 5 points by the unrounded values.", "The absorption of a small sphere of it in water has no strong, clear peak between 0.5 and 5 eV, but rises to 95 μm² per μm³ by 5 eV. The sphere's plasmon needs ε₁ near −3.5 and a small ε₂."]}, "run_times": {"this_property": ["r²SCAN single point with independent-particle optics (12 atoms, 200 k-points, 100-point k-mesh for the optics, 192 bands, k·p interpolation between the k-points): 94 s on 4 vCPUs (AMD EPYC)."]}}